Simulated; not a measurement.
{"formula": "GdMg2MnH8", "space_group": "P-3m1", "property": "electric field gradients and quadrupole couplings", "method": {"name": "r²SCAN", "program": "dft", "known_error": "In our tests on 74 crystals, none a known magnet or with a U, 83 quadrupole couplings lay typically 10% from the measured ones, but small ones can be far off, and in four salts with nearly degenerate d orbitals Fe's Mössbauer splittings were mostly 1.6 to 3 times too large."}, "notes": ["The gradients are for atoms at rest. Vzz is the tensor's principal value of largest size. A coupling is the size of eQVzz/h, for the isotope's tabulated quadrupole moment Q (Stone, IAEA, INDC(NDS)-0833, 2021). A site's number counts its element's sites in the structure's order.", "Spin–orbit coupling is left out, which can move the gradients at and beside Gd. In our tests it moved some heavy elements' by next to nothing, and Bi's in Bi₂Se₃ by over half.", "The gradient at Gd is less sure than the known error says: in our tests on three metals, Gd's was 0.4 to 1.6 times the measured one.", "The gradients are those of the magnetic state, whose order, uneven filling of the orbitals or slight distortion can give a site a gradient or an asymmetry that the structure's symmetry forbids. Where it makes a site's atoms differ, the largest is given. An NQR line leaves out the hyperfine field of that order, which would split it.", "Our tests had no ²H.", "The remaining notes are on the crystal's structure and ground state.", "r²SCAN can choose the wrong magnetic order, or give one to a crystal that really has none."], "caution": "The crystal's structure or ground state is in some doubt; see the notes after the results.", "structure": {"cell": {"a": 4.484, "c": 5.92}, "sites": [["Gd", "1a", 0, 0, 0], ["Mg", "2d", "1/3", "2/3", 0.381], ["Mn", "1b", 0, 0, 0.5], ["H", "2d", "1/3", "2/3", 0.0474], ["H", "6i", 0.1648, 0.8352, 0.6653]], "relaxed_in": "r²SCAN", "starting_structure": "a calculated one from the Alexandria database"}, "values": {"sites": {"Gd": {"Vzz_1e21_V_per_m2": -32.3, "asymmetry": 0.0, "isotope": "155Gd", "quadrupole_coupling_size_MHz": 991, "highest_NQR_line_MHz": 496}, "Mg": {"Vzz_1e21_V_per_m2": 0.52, "asymmetry": 0.0, "isotope": "25Mg", "quadrupole_coupling_size_MHz": 2.51, "highest_NQR_line_MHz": 0.754}, "Mn": {"Vzz_1e21_V_per_m2": 1.06, "asymmetry": 0.0, "Vzz_axis": "along c", "isotope": "55Mn", "quadrupole_coupling_size_MHz": 8.44, "highest_NQR_line_MHz": 2.53}, "H1": {"Vzz_1e21_V_per_m2": 0.142, "asymmetry": 0.0, "isotope": "2H", "quadrupole_coupling_size_MHz": 0.0098, "highest_NQR_line_MHz": 0.0074}, "H2": {"Vzz_1e21_V_per_m2": 0.78, "asymmetry": 0.35, "isotope": "2H", "quadrupole_coupling_size_MHz": 0.054, "highest_NQR_line_MHz": 0.045}}}, "ground_state": {"method": "r²SCAN", "program": "dft", "energy_above_hull_meV_per_atom": 8, "magnetic_order": "ferromagnetic", "kind_of_order_is_decided_in_this_method": false}, "notes_on_the_results": {"notes": ["By Löwdin's projections, Mn's d orbitals hold 6.48 electrons, and dxy + dx²−y² − (dxz + dyz)/2 − dz² is +0.22, with z along the axis of Vzz. These counts move charge from anions to cations, so they compare only between sites with like neighbours, and to about 0.03 electron. A positive imbalance makes Vzz more positive, but uneven p orbitals, which aren't counted, often outweigh it.", "The remaining notes are on the crystal's structure and ground state.", "The magnetic order is undecided, since the lowest states are too close to rank with confidence.", "The gap depends on the order: in r²SCAN and on the same k-points, another state, with opposed spins and no net moment, has a gap that is 0.27 eV wider.", "At its size, the gap in r²SCAN is typically 20 to 40% too narrow, by our tests, and can be under half the real one."]}, "run_times": {"this_property": ["r²SCAN single point with electric field gradients (12 atoms, 576 k-points, spin-polarised): 23 s on 4 vCPUs (Intel Xeon).", "r²SCAN single point (12 atoms, 576 k-points, spin-polarised): 29 s on 4 vCPUs (Intel Xeon).", "Together these used 3.5 vCPU-minutes."]}}